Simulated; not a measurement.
{"series": "CH3CHCHN(CH3)CH3* → N(CH3)2* + CH3CHCH*, on the clean faces of conductors", "what_changes": "the face", "about": "These values are gathered from the members' own records, and the series may have further members that aren't given here. A pair of members is compared in the methods that have both. The methods disagree on it if two put it in opposite orders, each by more than any stated margin, and it's otherwise too close to tell if one is within that margin. Signs are counted likewise. A percentage is null where the mean size is within the margin. Agreement between methods doesn't show that they're right.", "quantities": [{"quantity": "the reaction's energy, in eV", "methods_and_checks": ["Plane-wave PAW DFT. rev-vdW-DF2 made the structures and vibrations, from starts that learned potentials proposed, and r²SCAN+rVV10, optB88-vdW and RPBE are single points on those structures. optB88-vdW is close kin to rev-vdW-DF2, so their agreement shows little, and RPBE has no dispersion, so it binds large fragments too weakly. A star marks what is adsorbed. Each fragment is alone in its cell on a clean face, where a film that grows is crowded and rough. Energies are electronic, with no zero-point energy unless they say so. Against 9 binding energies of H, O and small molecules on Ru, Rh and Ir, derived from measurements, the mean absolute error was 0.33 eV (29% of the mean size) in rev-vdW-DF2, 0.49 (43%) in r²SCAN+rVV10, 0.33 (29%) in optB88-vdW and 0.29 (25%) in RPBE. In rev-vdW-DF2, all of them were too strong. RPBE's error is mostly that of NH₃ and two alkanes, which it binds too weakly or not at all. In rev-vdW-DF2, 7 differences between them of over 0.2 eV (0.61 on average) were 25% off, and 100% had the right sign. So rev-vdW-DF2 missed our pass mark (0.2 eV and 25%, with differences under 50% off and 85% right in sign). Trends between faces are barely tested. No measured case had a halogen, a precursor or a large ligand, or was on Mo or a compound."], "members": [{"member": "NiSi(010)", "rev-vdW-DF2": -0.52, "r²SCAN+rVV10": -0.62, "optB88-vdW": -0.5, "RPBE": -0.53}, {"member": "NiSi(111)", "rev-vdW-DF2": -0.89, "r²SCAN+rVV10": -1.01, "optB88-vdW": -0.95, "RPBE": -1.26}], "agreement": {"margin": 0.05, "all methods but RPBE": {"on_each_member's_sign": {"agree": 2, "disagree": 0}, "on_each_pair's_order": {"agree": 1, "disagree": 0}}, "all methods": {"on_each_member's_sign": {"agree": 2, "disagree": 0}, "on_each_pair's_order": {"agree": 1, "disagree": 0}}, "r²SCAN+rVV10 against rev-vdW-DF2": {"on_each_member's_sign": {"agree": 2, "disagree": 0}, "on_each_pair's_order": {"agree": 1, "disagree": 0}, "mean_difference": -0.11, "mean_absolute_difference_as_percent_of_the_mean_size": 15.6, "mean_absolute_difference_in_changes_between_members_as_percent_of_their_mean_size": 5.4}, "optB88-vdW against rev-vdW-DF2": {"on_each_member's_sign": {"agree": 2, "disagree": 0}, "on_each_pair's_order": {"agree": 1, "disagree": 0}, "mean_difference": -0.02, "mean_absolute_difference_as_percent_of_the_mean_size": 5.7, "mean_absolute_difference_in_changes_between_members_as_percent_of_their_mean_size": 21.6}, "RPBE against rev-vdW-DF2": {"on_each_member's_sign": {"agree": 2, "disagree": 0}, "on_each_pair's_order": {"agree": 1, "disagree": 0}, "mean_difference": -0.19, "mean_absolute_difference_as_percent_of_the_mean_size": 27.0, "mean_absolute_difference_in_changes_between_members_as_percent_of_their_mean_size": 97.3}}}, {"quantity": "the barrier, as the rise from the reactants to the highest of them, the top and the products, in eV", "methods_and_checks": ["Plane-wave PAW DFT. rev-vdW-DF2 made the structures and vibrations, from starts that learned potentials proposed, and r²SCAN+rVV10, optB88-vdW and RPBE are single points on those structures. optB88-vdW is close kin to rev-vdW-DF2, so their agreement shows little, and RPBE has no dispersion, so it binds large fragments too weakly. A star marks what is adsorbed. Each fragment is alone in its cell on a clean face, where a film that grows is crowded and rough. Energies are electronic, with no zero-point energy unless they say so. Against 15 barriers of small molecules on Ru, Rh, Ir and NiAl, derived from measurements (three are those of functionals that match molecular beams, one of them RPBE), the mean absolute error was 0.41 eV (46% of the mean size) in rev-vdW-DF2, 0.50 (55%) in r²SCAN+rVV10, 0.35 (39%) in optB88-vdW and 0.16 (18%) in RPBE. On average rev-vdW-DF2 put the 7 from the gas 0.56 eV (77%) too low, the 5 splittings on the surface 0.29 eV (31%) too low and the 3 recombinations 0.28 eV (22%) too high. In rev-vdW-DF2, 29 differences between them of over 0.2 eV (0.87 on average) were 58% off, and 86% had the right sign. So rev-vdW-DF2 missed our pass mark (0.2 eV and 25%, with differences under 50% off and 85% right in sign). RPBE met it. Trends between faces are barely tested. No measured case had a halogen, a precursor or a large ligand, or was on Mo or a silicide."], "members": [{"member": "NiSi(010)", "rev-vdW-DF2": 0.76, "r²SCAN+rVV10": 0.78, "optB88-vdW": 0.72, "RPBE": 0.76}, {"member": "NiSi(111)", "rev-vdW-DF2": 0.9, "r²SCAN+rVV10": 0.95, "optB88-vdW": 0.82, "RPBE": 0.81}], "agreement": {"margin": 0.05, "all methods but RPBE": {"on_each_member's_sign": {"agree": 2, "disagree": 0}, "on_each_pair's_order": {"agree": 1, "disagree": 0}}, "all methods": {"on_each_member's_sign": {"agree": 2, "disagree": 0}, "on_each_pair's_order": {"agree": 0, "disagree": 0, "too_close_to_tell": 1}}, "r²SCAN+rVV10 against rev-vdW-DF2": {"on_each_member's_sign": {"agree": 2, "disagree": 0}, "on_each_pair's_order": {"agree": 1, "disagree": 0}, "mean_difference": 0.035, "mean_absolute_difference_as_percent_of_the_mean_size": 4.2, "mean_absolute_difference_in_changes_between_members_as_percent_of_their_mean_size": 21.4}, "optB88-vdW against rev-vdW-DF2": {"on_each_member's_sign": {"agree": 2, "disagree": 0}, "on_each_pair's_order": {"agree": 1, "disagree": 0}, "mean_difference": -0.06, "mean_absolute_difference_as_percent_of_the_mean_size": 7.2, "mean_absolute_difference_in_changes_between_members_as_percent_of_their_mean_size": 28.6}, "RPBE against rev-vdW-DF2": {"on_each_member's_sign": {"agree": 2, "disagree": 0}, "on_each_pair's_order": {"agree": 0, "disagree": 0, "too_close_to_tell": 1}, "mean_difference": -0.045, "mean_absolute_difference_as_percent_of_the_mean_size": 5.4, "mean_absolute_difference_in_changes_between_members_as_percent_of_their_mean_size": 64.3}}}]}